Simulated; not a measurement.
{"step": "Rh(CH2CHCH2)(CO)2* → Rh(CO)2* + CH2CHCH2*", "covered_by": "CH2CHCH2*, 2 in the cell, or 2.0 a nm²", "face": "RhAl(110)", "about": "Part of a network of reactions for the thermal atomic layer deposition of RhAl on itself. The slab was cut from the crystal at rev-vdW-DF2's lattice (a = 2.990 Å), and is 6.4 Å thick, with its lowest 50% of atoms held and Al and Rh outermost. In rev-vdW-DF2 it had the lowest surface energy of 8 endings of 5 low-index faces that aren't polar, each in its smallest cell, at chemical potentials midway between those of the film's equilibria with its two neighbouring solids. In rev-vdW-DF2's tests of this slab with Cl, CO and an adatom, a finer k-mesh than the energies' moved an energy of adsorption by up to 0.04 eV (2.3%), a wider cell (where the site was the same) by 0.009 eV (0.5%), and more held layers by 0.06 eV (3.7%), where the percentages are of those energies' mean size.", "method": "Plane-wave PAW DFT in our DFT code. rev-vdW-DF2 made the structures and vibrations, from starts that learned potentials proposed, and r²SCAN+rVV10, optB88-vdW and RPBE are single points on those structures. optB88-vdW is close kin to rev-vdW-DF2, so their agreement shows little. RPBE has no dispersion, so it binds large fragments too weakly, to the slab and to each other. A star marks what is adsorbed. Energies are electronic, with no zero-point energy unless they say so. PET-MAD ran with D3 dispersion. The slab is Al32Rh32, with its lowest 32 atoms held, in a cell of 1.01 nm² by 25 Å, with a dipole correction. Its k-mesh is 2×2 shifted for structures and 3×3 for energies, which are extrapolated from a Gaussian smearing of 0.2 eV. Each energy had a search for lower electronic states. rev-vdW-DF2's also tested for a magnet, and the other methods have spin only where it found one. In a bond or a structure the slab's atoms are marked (s) and the layer's (l), and z is from the slab's highest atom under the layer alone. Atoms count as bonded within 1.22 times the sum of their covalent radii plus 0.1 Å, and hollows of different stacking aren't told apart. Wavenumbers are with the slab held still, so by the reduced mass the stretch of a bond to one of its atoms is too low, by up to about half where that atom is much the lighter. The layer is held still too, so the stretch of a heavy atom's bond to one of its light atoms can be several times too low. The layer's copies are spectators, and whatever the equation names is added to them. Every structure has that same count, which stay whole on the slab but are arranged anew, and its energy is taken against the layer alone, as its own search arranged it, which needn't be the lowest way. What is added can squeeze the spectators into the rest of a small cell, which can cost more than on a wide face at this coverage. Only a metal atom that is added, bare or in a complex, may bond to spectators, and not if one of its ligands is their like. Any other bond to one counts as another species, and so as another step. Whether such a layer would form, or last at a process's temperature, isn't tested here. Each reactant and product is at its lowest found, in a cell of its own with the whole layer. But Rh(CH2CHCH2)(CO)2* was sought by landing the free molecule, so a lower form may lie behind a barrier. A path may pass through such a form, and the values still count from the given one.", "the_layer_alone_in_rev-vdW-DF2": {"copies_by_their_bonds": {"C to 1 Rh (×3)": 2}}, "search": "The learned potential PET-MAD began 32 scans, tried tops in 80 further arrangements of the spectators, and refined the lowest. DFT tried 2 of its lowest paths, and a lower one may exist. Moves between sites, of the spectators too, are taken to be faster than the step.", "known_errors": ["Against 15 barriers of small molecules on Ru, Rh, Ir and NiAl, derived from measurements (three are those of functionals that match molecular beams, one of them RPBE), the mean absolute error was 0.41 eV (46% of the mean size) in rev-vdW-DF2, 0.50 (55%) in r²SCAN+rVV10, 0.35 (39%) in optB88-vdW and 0.16 (18%) in RPBE. On average rev-vdW-DF2 put the 7 from the gas 0.56 eV (77%) too low, the 5 splittings on the surface 0.29 eV (31%) too low and the 3 recombinations 0.28 eV (22%) too high. In rev-vdW-DF2, 29 differences between them of over 0.2 eV (0.87 on average) were 58% off, and 86% had the right sign. So rev-vdW-DF2 missed our pass mark (0.2 eV and 25%, with differences under 50% off and 85% right in sign). RPBE met it. Trends between faces are barely tested. No measured case had a halogen, a precursor or a large ligand, or was on Mo or a silicide.", "In all 26 whole reactions that were checked against tabulated enthalpies (of metal halides, carbonyls and RuO₄), all four methods put the way from the gaseous precursor to the film too far uphill, by a mean 1.6 to 1.9 eV a molecule (47% to 57% of the mean size). Their spread doesn't show this error, and how it's shared among the steps is unknown.", "That check is of clean faces. Among spectators only two values were checked, water's binding among O on Ru and CO's barrier to burning among O on Rh (with 0.44 of a layer, against the measured 0.5), and the mean absolute error was 0.18 eV (20% of the mean size) in rev-vdW-DF2, 0.33 (37%) in r²SCAN+rVV10, 0.18 (21%) in optB88-vdW and 0.27 (30%) in RPBE. These are too few for a pass.", "A lower arrangement may exist. A fragment that is no step's reactant has seldom had such a start.", "Of 161 random states and tops on covered faces, a search twice as long from another seed found one lower by over 0.1 eV for 29 (18%), by 1.12 eV at most, and only a higher one for 25. It found one for 1 of the 2 that had none.", "In 14 random cases with no spin in the narrower cells, VASP's r²SCAN+rVV10 gave the saddles' heights over their two ends within 0.008 eV of this program's on average (1.0% of their mean size), and 0.04 eV at worst."], "outcome": "The top is a saddle that was converged on DFT's forces, with a negative curvature along its mode. DFT relaxations from its two sides gave the structures before and after it. Those could stop at 0.05 eV/Å, so either may be a shelf and no true minimum. The saddle's mode hardly changes the reacting Rh–C distance, so it's mainly another motion, such as a turn, a slide or an approach to the slab.", "top_above_the_reactants_eV": {"covered": {"rev-vdW-DF2": 0.69, "r²SCAN+rVV10": 0.65, "optB88-vdW": 0.68, "RPBE": 0.89, "range": "0.24 eV, 33% of their mean size (0.04 eV without RPBE)"}, "clean": {"rev-vdW-DF2": 0.53, "r²SCAN+rVV10": 0.51, "optB88-vdW": 0.51, "RPBE": 0.77}}, "top_above_the_free_molecule_eV": {"covered": {"rev-vdW-DF2": -2.13, "r²SCAN+rVV10": -2.59, "optB88-vdW": -2.11, "RPBE": 0.18, "range": "2.77 eV, 158% of their mean size (0.48 eV without RPBE)", "signs": "differ, but only by RPBE's"}, "clean": {"rev-vdW-DF2": -2.42, "r²SCAN+rVV10": -2.82, "optB88-vdW": -2.38, "RPBE": -0.69}}, "rise_of_the_top_from_the_clean_face_eV": {"rev-vdW-DF2": 0.29, "r²SCAN+rVV10": 0.23, "optB88-vdW": 0.27, "RPBE": 0.87, "range": "0.64 eV, 154% of their mean size (0.06 eV without RPBE)", "signs": "agree"}, "entrance": "PET-MAD pressed the molecule through the layer onto the slab and lifted it off in several ways, and DFT relaxed only the highest point of the lowest one or two, with the height of its centre held and springs that keep its bonds from stretching far, which can raise it. A point whose layer then moved by over 0.8 Å is passed over, so the easiest way in may be lower. It lay 4.6 Å from the slab, and at -0.18 eV against the free molecule in rev-vdW-DF2. So no clear barrier over the gas was seen, but the potential may hide one further in.", "rates": {"about": "By transition-state theory, at kT/h over the highest in free energy of the top and the two sides, with no tunnelling, diffusion or count of equivalent paths. Where two fragments meet, a constant is per site, and is to be multiplied by both coverages. The adsorbate's atoms vibrate harmonically on a rigid slab, with imaginary modes and those under 50 cm⁻¹ raised to that, which understates the entropy of what is loosely bound. They leave out the layer's own vibrations and the entropy of its arrangements. The products apart have no energy here, so no rise to them is counted.", "°C": [200, 300, 400], "forward": {"rev-vdW-DF2_zero_point_change_to_the_top_eV": -0.05, "rev-vdW-DF2_prefactor_over_the_top_at_300_°C_per_s": "7.9e+12", "log10_rate_constant_per_s": {"rev-vdW-DF2": [6.1, 7.3, 8.2], "r²SCAN+rVV10": [6.5, 7.7, 8.5], "optB88-vdW": [6.2, 7.4, 8.3], "RPBE": [3.9, 5.6, 6.7], "range": [2.6, 2.1, 1.8], "range_without_RPBE": [0.4, 0.4, 0.3]}}, "from_the_gas": {"about": "Of an ideal gas that is trapped at every collision, and then either leaves or takes this step, on 15 sites a nm². It assumes a free way to where the path begins, which may be a ready hole in the layer, so the real chance may be orders of magnitude lower.", "collisions_per_site_and_s_at_10_Pa": [5700.0, 5200.0, 4800.0], "log10_chance_per_collision_if_the_way_in_is_free": {"rev-vdW-DF2": [0.0, 0.0, 0.0], "r²SCAN+rVV10": [0.0, 0.0, 0.0], "optB88-vdW": [0.0, 0.0, 0.0], "RPBE": [-8.8, -8.4, -8.1], "range": [8.8, 8.4, 8.1], "range_without_RPBE": [0.0, 0.0, 0.0]}}}, "in_rev-vdW-DF2": {"apart": {"Rh(CH2CHCH2)(CO)2*": "Rh to 2 Al and 2 Rh; C to 1 Rh (×3)"}, "along_the_path": {"before": {"eV_against_the_top_on_the_structures_mesh": -0.71, "parting_Rh1–C7_Å": 2.24, "bonded": "Rh to 2 Al and 2 Rh; C to 1 Rh (×3)"}, "top": {"eV_against_the_top_on_the_structures_mesh": 0.0, "parting_Rh1–C7_Å": 3.4, "bonded": "Rh to 2 Al and 2 Rh; C to 1 Rh (×3); C to 1 Al"}, "after": {"eV_against_the_top_on_the_structures_mesh": -0.01, "parting_Rh1–C7_Å": 3.44, "bonded": "Rh to 2 Al and 2 Rh; C to 1 Rh (×4); C to 1 Al"}}, "at_the_top": {"bonds_to_the_slab_Å": {"Rh1–Al(s)": [2.39, 2.4], "Rh1–Rh(s)": [2.75, 2.76], "C2–Rh(s)": [2.31], "C5–Al(s)": [2.48], "C10–Rh(s)": [2.02], "C12–Rh(s)": [2.01]}, "own_bonds_Å": {"C2–C5": 1.44, "C5–C7": 1.39, "Rh1–C10": 2.04, "C10–O11": 1.19, "Rh1–C12": 2.05, "C12–O13": 1.19}, "bader_charge_e": -1.61, "bader_charges_e": {"Rh1": -0.61, "C2": -0.13, "C5": -0.17, "C7": -0.13, "C10": 0.76, "O11": -1.12, "C12": 0.76, "O13": -1.12}, "work_function_eV": {"the_layer_alone": 4.18, "with_it": 4.47}, "wavenumbers_cm-1": "33 99 106 113 131 134 164 178 208 213 224 247 295 305 370 400 411 419 462 479 607 667 744 881 892 931 980 1188 1236 1355 1419 1485 1753 1773 2998 3040 3045 3121 3150", "to_the_nearest_spectators_Å": ["H6–H(l) 1.86", "H6–H(l) 1.98"], "structure_Å": "Rh1 0.00 0.00 1.67; C2 -0.62 -3.50 2.13; H3 -0.31 -4.49 2.46; H4 0.02 -2.71 2.52; C5 -2.02 -3.24 2.28; H6 -2.68 -4.12 2.28; C7 -2.66 -2.01 2.36; H8 -2.06 -1.12 2.57; H9 -3.72 -1.95 2.58; C10 1.64 -1.16 1.98; O11 2.17 -1.53 2.97; C12 -1.68 1.13 1.97; O13 -2.20 1.45 2.98; Al(s) 0.93 1.32 -0.09; Al(s) -0.88 -1.27 -0.17; Rh(s) 1.78 -1.23 -0.03; Rh(s) -1.77 1.26 -0.03; Rh(s) -0.02 -3.70 -0.09; Al(s) -2.62 -3.68 -0.08; H(l) -2.20 -5.90 2.51; H(l) -4.63 -4.36 2.53"}}, "doubts": ["Some of these results are doubtful; see the notes after them."], "notes_on_the_results": {"doubts": ["On a rigid slab the saddle has no imaginary mode, so its lowest one is left out of the rates."]}, "run_times": ["a search for a fragment's layers with the learned potential PET-MAD (144 atoms): 6,071 s on 16 vCPUs (AMD EPYC).", "anneals by molecular dynamics, and relaxations with a learned potential, and not DFT (80 atoms): 116 s on one shared H100.", "relaxations with a learned potential, and not DFT (80 atoms): 1 s on one shared H100.", "rev-vdW-DF2 relaxation of a slab in our DFT code, 4 runs (80 atoms): 106 to 198 s each on 16 vCPUs (AMD EPYC).", "rev-vdW-DF2 single point on a slab in our DFT code, with a search for lower electronic states, 3 runs (80 to 93 atoms): 29 to 238 s each on 16 vCPUs (AMD EPYC, Intel Xeon).", "a search for a fragment's poses with the learned potential PET-MAD (77 atoms): 790 s on 16 vCPUs (AMD EPYC).", "a search for a step's saddles with the learned potential PET-MAD, 2 runs (77 to 93 atoms): 1,242 to 1,858 s each on 16 vCPUs (AMD EPYC, Intel Xeon).", "a search for a fragment's poses among spectators with the learned potential PET-MAD (93 atoms): 1,228 s on 16 vCPUs (Intel Xeon).", "rev-vdW-DF2 search for a saddle and its ends in our DFT code, with the learned potential PET-MAD choosing the steps (93 atoms): 412 s on 16 vCPUs (AMD EPYC).", "r²SCAN+rVV10 single point on a slab in our DFT code, with a search for lower electronic states, 2 runs (80 to 93 atoms): 131 to 160 s each on 16 vCPUs (AMD EPYC).", "optB88-vdW single point on a slab in our DFT code, with a search for lower electronic states, 2 runs (80 to 93 atoms): 50 to 142 s each on 16 vCPUs (AMD EPYC, Intel Xeon).", "RPBE single point on a slab in our DFT code, with a search for lower electronic states, 2 runs (80 to 93 atoms): 42 to 112 s each on 16 vCPUs (AMD EPYC, Intel Xeon).", "rev-vdW-DF2 force constants of an adsorbate by finite differences in our DFT code, 3 runs (93 atoms): 332 to 645 s each on 16 vCPUs (AMD EPYC, Intel Xeon)."]}